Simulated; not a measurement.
{"formula": "V3O7", "space_group": "C2/c", "property": "electric field gradients and quadrupole couplings", "method": {"name": "r²SCAN+U (U = 1 eV on V)", "program": "dft", "known_error": "In our tests on 74 crystals, none a known magnet or with a U, 83 quadrupole couplings lay typically 10% from the measured ones, but small ones can be far off, and in four salts with nearly degenerate d orbitals Fe's Mössbauer splittings were mostly 1.6 to 3 times too large."}, "notes": ["The gradients are for atoms at rest. Vzz is the tensor's principal value of largest size. A coupling is the size of eQVzz/h, for the isotope's tabulated quadrupole moment Q (Stone, IAEA, INDC(NDS)-0833, 2021). A site's number counts its element's sites in the structure's order.", "The gradients are those of the magnetic state, whose order, uneven filling of the orbitals or slight distortion can give a site a gradient or an asymmetry that the structure's symmetry forbids. Where it makes a site's atoms differ, the largest is given. An NQR line leaves out the hyperfine field of that order, which would split it.", "The remaining notes are on the crystal's structure and ground state.", "r²SCAN+U can choose the wrong magnetic order, or give one to a crystal that really has none.", "A U can give moments to a compound with one d electron that really has none, as it does the metal SrVO₃, and VO₂, whose ions really pair."], "caution": "Some of these results are doubtful; see the notes after them.", "structure": {"cell": {"a": 22.075, "b": 3.654, "c": 18.294, "beta": 95.71}, "sites": [["V", "4e", 0, 0.1915, 0.25], ["V", "8f", 0.0315, 0.2514, 0.4445], ["V", "8f", 0.1614, 0.2544, 0.2542], ["V", "8f", 0.1702, 0.2454, 0.6241], ["V", "8f", 0.195, 0.186, 0.4404], ["O", "4e", 0, 0.7455, 0.25], ["O", "8f", 0.0026, 0.2481, 0.1405], ["O", "8f", 0.0238, 0.2501, 0.9744], ["O", "8f", 0.0891, 0.251, 0.2668], ["O", "8f", 0.1019, 0.2442, 0.5906], ["O", "8f", 0.1058, 0.2461, 0.4362], ["O", "8f", 0.1722, 0.2467, 0.7311], ["O", "8f", 0.183, 0.2536, 0.1529], ["O", "8f", 0.1929, 0.2603, 0.9396], ["O", "8f", 0.204, 0.2517, 0.3349], ["O", "8f", 0.2137, 0.2528, 0.5483]], "relaxed_in": "r²SCAN+U (U = 1 eV on V)", "starting_structure": "a calculated one from the Materials Project"}, "values": {"sites": {"V1": {"Vzz_1e21_V_per_m2": -1.5, "asymmetry": 0.76, "Vzz_axis": "along b (towards a neighbouring O)", "isotope": "51V", "quadrupole_coupling_size_MHz": 1.88, "highest_NQR_line_MHz": 0.378}, "V2": {"Vzz_1e21_V_per_m2": -3.51, "asymmetry": 0.47, "Vzz_axis": "at 15° to its shortest bond (to O)", "isotope": "51V", "quadrupole_coupling_size_MHz": 4.41, "highest_NQR_line_MHz": 0.923}, "V3": {"Vzz_1e21_V_per_m2": -3.51, "asymmetry": 0.46, "Vzz_axis": "towards a neighbouring O", "isotope": "51V", "quadrupole_coupling_size_MHz": 4.41, "highest_NQR_line_MHz": 0.925}, "V4": {"Vzz_1e21_V_per_m2": -3.31, "asymmetry": 0.62, "Vzz_axis": "at 83° to its shortest bond (to O)", "isotope": "51V", "quadrupole_coupling_size_MHz": 4.16, "highest_NQR_line_MHz": 0.857}, "V5": {"Vzz_1e21_V_per_m2": -1.56, "asymmetry": 0.66, "Vzz_axis": "at 29° to its shortest bond (to O)", "isotope": "51V", "quadrupole_coupling_size_MHz": 1.96, "highest_NQR_line_MHz": 0.4}, "O1": {"Vzz_1e21_V_per_m2": -1.12, "asymmetry": 0.47, "isotope": "17O", "quadrupole_coupling_size_MHz": 0.695, "highest_NQR_line_MHz": 0.201}, "O2": {"Vzz_1e21_V_per_m2": -3.87, "asymmetry": 0.8, "isotope": "17O", "quadrupole_coupling_size_MHz": 2.4, "highest_NQR_line_MHz": 0.655}, "O3": {"Vzz_1e21_V_per_m2": -5.45, "asymmetry": 0.9, "isotope": "17O", "quadrupole_coupling_size_MHz": 3.37, "highest_NQR_line_MHz": 0.907}, "O4": {"Vzz_1e21_V_per_m2": -3.13, "asymmetry": 0.87, "isotope": "17O", "quadrupole_coupling_size_MHz": 1.94, "highest_NQR_line_MHz": 0.523}, "O5": {"Vzz_1e21_V_per_m2": 1.37, "asymmetry": 0.64, "isotope": "17O", "quadrupole_coupling_size_MHz": 0.846, "highest_NQR_line_MHz": 0.237}, "O6": {"Vzz_1e21_V_per_m2": -3.93, "asymmetry": 0.61, "isotope": "17O", "quadrupole_coupling_size_MHz": 2.43, "highest_NQR_line_MHz": 0.687}, "O7": {"Vzz_1e21_V_per_m2": -5.1, "asymmetry": 0.98, "isotope": "17O", "quadrupole_coupling_size_MHz": 3.16, "highest_NQR_line_MHz": 0.839}, "O8": {"Vzz_1e21_V_per_m2": -5.15, "asymmetry": 0.61, "isotope": "17O", "quadrupole_coupling_size_MHz": 3.19, "highest_NQR_line_MHz": 0.9}, "O9": {"Vzz_1e21_V_per_m2": -1.12, "asymmetry": 0.11, "isotope": "17O", "quadrupole_coupling_size_MHz": 0.695, "highest_NQR_line_MHz": 0.208}, "O10": {"Vzz_1e21_V_per_m2": -3.17, "asymmetry": 0.69, "isotope": "17O", "quadrupole_coupling_size_MHz": 1.96, "highest_NQR_line_MHz": 0.547}, "O11": {"Vzz_1e21_V_per_m2": 1.84, "asymmetry": 0.66, "isotope": "17O", "quadrupole_coupling_size_MHz": 1.14, "highest_NQR_line_MHz": 0.318}}}, "ground_state": {"method": "r²SCAN+U", "program": "dft", "energy_above_hull_meV_per_atom": 0, "magnetic_order": "ferromagnetic", "kind_of_order_is_decided_in_this_method": false}, "notes_on_the_results": {"notes": ["By Löwdin's projections, V2's d orbitals hold 3.17 electrons, and dxy + dx²−y² − (dxz + dyz)/2 − dz² is −0.04, with z along the axis of Vzz; V3's d orbitals hold 3.18 electrons, and dxy + dx²−y² − (dxz + dyz)/2 − dz² is −0.14, with z along the axis of Vzz; V4's d orbitals hold 3.20 electrons, and dxy + dx²−y² − (dxz + dyz)/2 − dz² is +0.11, with z along the axis of Vzz. These counts move charge from anions to cations, so they compare only between sites with like neighbours, and to about 0.03 electron. A positive imbalance makes Vzz more positive, but uneven p orbitals, which aren't counted, often outweigh it.", "Where the asymmetry is near 1, Vzz's sign and axis say little.", "The remaining notes are on the crystal's structure and ground state.", "The magnetic order is undecided, since the lowest states are too close to rank with confidence.", "The gap depends on the order: in r²SCAN+U and on the same k-points, another state, with opposed spins and no net moment, has a gap that is 0.07 eV wider.", "The electrons with a U may settle in several states, and this is the lowest that a search found in this cell."]}, "run_times": {"this_property": ["r²SCAN+U single point with electric field gradients (60 atoms, 80 k-points, spin-polarised): 2.3 min on 16 vCPUs (AMD EPYC).", "r²SCAN+U single point (60 atoms, 80 k-points, spin-polarised): 2.7 min on 16 vCPUs (AMD EPYC).", "Together these used 79 vCPU-minutes."]}}